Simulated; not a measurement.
{"material": "amorphous Si₅₄C₄₆ at 2.150 g/cm³", "family": "covalent amorphous films", "design": {"base": "C", "second": "Si", "second_percent": 54, "third": null, "third_percent": 0, "fourth": null, "fourth_percent": 0, "packing": 84}, "method": "VASP, version 6.6.1. Learned potentials (NEP89, and with Si also a NEP fitted to PBEsol) cool six melts of 100 to 155 atoms at the design's density, with springs that keep H₂, N₂ and O₂ from forming, and with Si also keep O from bonding to C or H. Each melt is cooled at four rates, and PET-MAD anneals the lowest in energy of those with no crystallites or stacked layers, so a design can end amorphous only because it was cooled faster. r²SCAN+rVV10 (PAW, one k-point) relaxes each glass's atoms at 0 K, and gives its stresses under strains of 1.5%, in which the potential proposes how the ions follow. Directions in which it slides are pinned, which can raise a modulus and lower κ, and a cell over 1.6 times as stiff as the median is left out. On four cells, r²SCAN gives the spectrum of independent electrons, whose empty bands are raised by HSE06's shift, and a finite field gives ε∞ and the Born charges, for κ. Where those miss their sum rule by over 0.015 e an atom the field is run again, and one that stays over 0.1 is left out. The index is from that ε∞, with the spectrum's dispersion. A cell has no ε∞ where its r²SCAN gap at the field's one k-point is under 0.25 eV, or where ε∞ differs by over 1.4 times between axes, is over 20, or lies far above its own spectrum's sum. Each cell's numbers of atoms are rounded so that it has an even number of electrons. The random starts are fixed, so a design always gives the same cells, and designs a point or two apart often share some.", "check_against_measurements": {"summary": "Against measurements on deposited films, at their measured densities, this method's mean error, and its root-mean-square error in a change, were: Young's modulus 15% high and 31% (9 cases, and 4 with no value); index 31% high and 76% (10 cases, and 7 with no value); dielectric constant κ 4% low and 23% (13 cases, and 1 with no value). Over amorphous materials of all sorts, they were 1% high and 2% for 50 bond lengths, and 1% high and 13% for 53 coordination numbers. The index did no better than predicting no change. No formation energy or thermal conductivity was compared.", "properties": {"Young's modulus": {"bar": "missed, with an error in a change of 31%, against a bar of 22% and 143% for predicting no change", "least_change_taken_as_resolved": "37%"}, "dielectric constant κ": {"bar": "missed, with an error in a change of 23%, against a bar of 15% and 40% for predicting no change", "least_change_taken_as_resolved": "27%"}, "mean bond length": {"bar": "missed, with an error in a change of 2.7% among films, against a bar of 2% and 22% for predicting no change", "least_change_taken_as_resolved": "4%"}, "mean coordination number": {"bar": "missed, with an error in a change of 13% (15% among films), against a bar of 10% and 69% for predicting no change", "least_change_taken_as_resolved": "17%"}}, "failed": {"refractive index": "an error in a change of 76%, against a bar of 3.5% and 18% for predicting no change"}}, "no_result": "Too few cells gave a relaxed glass. At this density 6 of the 6 melts ended with a large hole, or with no network that runs through the cell in all three directions, and are left out.", "run_times": ["melt and quenches on learned NEPs in LAMMPS, and an anneal on PET-MAD-S 1.6, 6 runs (100 atoms): 2,739 to 5,448 s each on 4 vCPUs (AMD EPYC, Intel Xeon)."]}